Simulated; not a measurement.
{"subject": "Diffusion of Ca along the coincidence interface of Cu(111) with Si-terminated 3C-SiC(111)", "series": ["Solutes and the host's own atoms diffusing along the coincidence interface of Cu(111) with Si-terminated 3C-SiC(111), in which the moving element changes", "Diffusion of Ca along interfaces of Cu (fcc), in which the liner or cap changes"], "method": "Plane-wave PAW r²SCAN, at a cutoff of 450 eV, with no spin–orbit coupling, zero-point energy, tunnelling or entropy. The periodic cell has 163 sites and one defect, 9.1 Å from its images. Its size is fixed, as are the atoms at its second interface, 14.4 Å away through the Cu and 10.3 Å on the other side. The perfect crystal's cell has 108 sites, and meshes that are about as dense. A learned potential proposed the defect's forms and the hops between them, some of several atoms at once, from 4.5 Å into the Cu, where heights are negative, to 1.0 Å beyond the interface. The guest wasn't tried on the sites of the SiC or inside that, where it may lie lower. An optimiser of ours then relaxed on r²SCAN's forces the forms that might be lowest, and the forms and saddles of the lowest routes, aiming at 0.03 eV/Å, on 6 k-points and with a Gaussian smearing of 0.25 eV. Those runs had no spin. It passed by those of the host's hops that the potential, corrected by the case's DFT results, put about 0.3 eV or more under their route's top. Hops in which atoms pass from site to site in a ring round the cell were left out. Each relaxed hop was traced from end to end, in steps that move no atom by more than about 1 Å, so a short one may have no points but its ends and its top. No frequencies were calculated. Each energy is a single point on 34 k-points, with a search for lower electronic states, extrapolated from a smearing of 0.15 eV. There the program solves a few k-points and interpolates to the rest, and the search's trials take a coarser mesh. The other methods are such single points on r²SCAN's deciding structures, on 34 k-points, scaled to their own volume of Cu: PBEsol (390 eV, lengths × 0.9964) and RPBE (390 eV, lengths × 1.0269). Lengths, charges and moments are r²SCAN's. A route is a chain of hops that carries Ca on without end, at least partly along the named direction, and its migration barrier is its highest point over that defect's lowest form. A guest and its vacancy or extra atom travel together, within about half the cell's width, so routes on which they part are left out. Each activation energy counts from the lowest state in its own cell, so where the interface binds the mover it can have a higher one than the crystal and still carry more. An activation energy adds the cost of forming that defect from the lowest state of Ca in the same cell, with the host's atoms taken from or given to the perfect crystal.", "known_errors": "In random cases without a gap, a second search, twice as hard and on another potential, changed the easiest direction's value by 0.03 eV on average (2% of the mean value), and by over 0.1 eV in 4 of 32, and the other direction's by 0.02 eV on average (1% of the mean value), and by over 0.1 eV in 3 of 32. In tests, mostly of metals' grain boundaries, a new search in a cell of about twice the area changed the easiest direction's value by 0.15 eV on average (8% of the mean value), and by over 0.1 eV in 7 of 12, and the other direction's by 0.13 eV on average (6% of the mean value), and by over 0.1 eV in 3 of 11. One ordered boundary or interface at 0 K isn't a real one, which is more disordered and has many routes.", "lab_check": "This sort missed its lab check, of activation energies along wires' interfaces. Differences between liners or caps were off by 0.39 eV, or 128% of their measured size. Real liners and caps are often amorphous, and ours are crystals.", "clean_interface": {"method": "r²SCAN", "surface_cells_of_wire_and_partner": [13, 9], "angle_between_their_shortest_lattice_vectors_deg": 13.9, "wire_strain_percent": 0, "partner_principal_strains_percent": [-1.4, -1.4], "wire_thickness_A": 14.4, "partner_thickness_A": 10.3, "wire_atoms_in_a_full_layer": 13, "wire_atoms_added_at_the_interface": 0, "wires_outer_layers": [{"atoms": 13, "spacing_from_the_partners_first_layer_A": 2.2}], "pairs_across_the_interface": {"Cu-C": {"shortest_A": 2.81}, "Cu-Si": {"shortest_A": 2.33, "within_2.92_A": {"pairs_per_nm2": 26.4, "mean_A": 2.55}}}, "work_of_separation_J_m2": 3.3, "work_of_parting_one_layer_within_the_wire_J_m2": 2.95, "found_by": "learned potentials' searches over translations and the number of the wire's atoms, with the lowest forms relaxed in r²SCAN. The orientation and termination were chosen, and the interface was kept sharp."}, "doubts": ["Some of these results are doubtful; see the notes after them."], "in_the_perfect_crystal": [{"defect": "Ca on a site", "searched": {"PET-MAD": {"starts": 5, "forms": 1}, "r²SCAN": {"forms": 1}}, "forms": [{"form": "A", "Ca": {"neighbours_A": {"Cu": [2.67, 2.67, 2.67, 2.67, 2.67, 2.67, 2.67, 2.67, 2.67, 2.67, 2.67, 2.67]}, "next_atom_beyond_those_A": 3.55, "Voronoi_volume_A3": 13.4, "from_the_nearest_Cu_site_A": 0.0, "Bader_charge_e": 1.2}, "over_the_lowest_form_eV": {"r²SCAN": 0.0}}], "lowest_form_over_the_lowest_state_of_Ca_here_eV": {"r²SCAN": 0.0, "PBEsol": 0.0, "RPBE": 0.0}}, {"defect": "Ca in place of Cu, with one Cu vacancy", "searched": {"PET-MAD": {"starts": 20, "forms": 6, "paths": 11}, "r²SCAN": {"forms": 2, "paths": 1}}, "forms": [{"form": "A", "Ca": {"neighbours_A": {"Cu": [2.53, 2.53, 2.53, 2.53, 2.85, 2.85, 2.86, 2.87]}, "next_atom_beyond_those_A": 3.28, "Voronoi_volume_A3": 16.3, "from_the_nearest_Cu_site_A": 1.24, "Bader_charge_e": 1.28}, "emptiest_Cu_site_before_it_was_emptied": {"neighbours_A": {"Cu": [2.53, 2.53, 2.53, 2.53, 2.53, 2.53, 2.53, 2.53, 2.53, 2.53, 2.53, 2.53]}, "next_atom_beyond_those_A": 3.58, "Voronoi_volume_A3": 11.4}, "nearest_atom_to_that_site_now_A": 1.29, "Ca_to_that_A": 1.29, "over_the_lowest_form_eV": {"r²SCAN": 0.0}}, {"form": "B", "Ca": {"neighbours_A": {"Cu": [2.66, 2.66, 2.66, 2.67, 2.67, 2.67, 2.67, 2.68, 2.68, 2.68, 2.68, 2.68]}, "next_atom_beyond_those_A": 3.53, "Voronoi_volume_A3": 13.5, "from_the_nearest_Cu_site_A": 0.03, "Bader_charge_e": 1.2}, "emptiest_Cu_site_before_it_was_emptied": {"neighbours_A": {"Cu": [2.53, 2.53, 2.53, 2.53, 2.53, 2.53, 2.53, 2.53, 2.53, 2.53, 2.53, 2.53]}, "next_atom_beyond_those_A": 3.58, "Voronoi_volume_A3": 11.4}, "nearest_atom_to_that_site_now_A": 2.38, "Ca_to_that_A": 4.35, "over_the_lowest_form_eV": {"r²SCAN": 0.7}}], "lowest_form_over_the_lowest_state_of_Ca_here_eV": {"r²SCAN": 0.42, "PBEsol": 0.54, "RPBE": 0.36}, "main_hops": [{"hop": 1, "between_forms": ["A", "B"], "atoms_that_move_A": [["Cu", 2.35], ["Ca", 1.22]], "Ca_at_the_top": {"neighbours_A": {"Cu": [2.6, 2.61, 2.61, 2.64, 2.68, 2.69, 2.77, 2.78, 2.78, 2.79, 2.86, 2.87]}, "next_atom_beyond_those_A": 3.29, "Voronoi_volume_A3": 14.2, "Bader_charge_e": 1.23}, "top_over_its_two_ends_eV": {"r²SCAN": [0.94, 0.23]}, "top_over_the_lowest_form_eV": {"r²SCAN": 0.94}}], "lowest_route_in_any_direction": {"hops_in_a_repeat": 4, "repeat_A": 2.53, "highest_hop": 1, "migration_barrier_eV": {"r²SCAN": 0.94, "PBEsol": 0.93, "RPBE": 0.79}}}, {"defect": "Ca as an interstitial, or on a site beside an interstitial Cu atom", "not_calculated": "The learned potential put this defect's forms, and any routes that it found, over 1 eV above another's."}], "at_the_interface": [{"defect": "Ca on a site", "searched": {"PET-MAD": {"starts": 26, "forms": 10}, "r²SCAN": {"forms": 4}}, "forms": [{"form": "A", "Ca": {"height_A": -1.06, "neighbours_A": {"Cu": [2.61, 2.62, 2.67, 2.68, 2.69, 2.7, 2.71, 2.74, 2.75], "C": [2.73], "Si": [2.8, 2.84, 2.97]}, "next_atom_beyond_those_A": 3.54, "Voronoi_volume_A3": 14.1, "from_the_nearest_Cu_site_A": 0.24, "Bader_charge_e": 1.21}, "over_the_lowest_form_eV": {"r²SCAN": 0.0}}], "lowest_form_over_the_lowest_state_of_Ca_here_eV": {"r²SCAN": 0.0, "PBEsol": 0.0, "RPBE": 0.0}}, {"defect": "Ca in place of Cu, with one Cu vacancy", "searched": {"PET-MAD": {"starts": 240, "forms": 175, "paths": 431}, "r²SCAN": {"forms": 22, "paths": 13, "further_tops_looked_at": 10}}, "forms": [{"form": "A", "Ca": {"height_A": -2.16, "neighbours_A": {"Cu": [2.61, 2.62, 2.63, 2.66, 2.83, 2.84, 2.88, 2.91, 3.04, 3.06]}, "next_atom_beyond_those_A": 3.29, "Voronoi_volume_A3": 17.1, "from_the_nearest_Cu_site_A": 1.06, "Bader_charge_e": 1.31}, "emptiest_Cu_site_before_it_was_emptied": {"height_A": -1.0, "neighbours_A": {"Cu": [2.47, 2.52, 2.52, 2.54, 2.56, 2.58, 2.6, 2.62, 2.62], "Si": [2.57, 2.69, 3.07], "C": [2.81]}, "next_atom_beyond_those_A": 3.63, "Voronoi_volume_A3": 12.4}, "nearest_atom_to_that_site_now_A": 1.62, "Ca_to_that_A": 1.62, "over_the_lowest_form_eV": {"r²SCAN": 0.0}}, {"form": "B", "Ca": {"height_A": -1.07, "neighbours_A": {"Cu": [2.55, 2.55, 2.63, 2.72, 2.82, 2.91, 2.97, 3.03, 3.19], "C": [2.7], "Si": [2.81, 2.89, 2.89]}, "next_atom_beyond_those_A": 3.71, "Voronoi_volume_A3": 16.4, "from_the_nearest_Cu_site_A": 0.48, "Bader_charge_e": 1.26}, "emptiest_Cu_site_before_it_was_emptied": {"height_A": -1.07, "neighbours_A": {"Cu": [2.47, 2.51, 2.51, 2.54, 2.55, 2.56, 2.57, 2.57, 2.58], "Si": [2.6, 2.74]}, "next_atom_beyond_those_A": 3.11, "Voronoi_volume_A3": 12.4}, "nearest_atom_to_that_site_now_A": 2.11, "Ca_to_that_A": 2.11, "over_the_lowest_form_eV": {"r²SCAN": 0.03}}, {"form": "C", "Ca": {"height_A": -1.1, "neighbours_A": {"Cu": [2.52, 2.57, 2.57, 2.76, 2.94, 2.95, 3.05], "Si": [2.77, 2.82], "C": [2.85]}, "next_atom_beyond_those_A": 3.18, "Voronoi_volume_A3": 17.0, "from_the_nearest_Cu_site_A": 1.19, "Bader_charge_e": 1.27}, "emptiest_Cu_site_before_it_was_emptied": {"height_A": -1.16, "neighbours_A": {"Si": [2.39], "Cu": [2.47, 2.49, 2.52, 2.52, 2.53, 2.54, 2.54, 2.55, 2.57]}, "next_atom_beyond_those_A": 3.22, "Voronoi_volume_A3": 12.3}, "nearest_atom_to_that_site_now_A": 1.45, "Ca_to_that_A": 1.45, "over_the_lowest_form_eV": {"r²SCAN": 0.48}}, {"form": "D", "Ca": {"height_A": -1.05, "neighbours_A": {"Cu": [2.58, 2.66, 2.7, 2.7, 2.7, 2.71, 2.76, 2.83, 2.95], "Si": [2.7, 2.89], "C": [2.84]}, "next_atom_beyond_those_A": 3.26, "Voronoi_volume_A3": 14.9, "from_the_nearest_Cu_site_A": 0.56, "Bader_charge_e": 1.23}, "emptiest_Cu_site_before_it_was_emptied": {"height_A": -1.07, "neighbours_A": {"Cu": [2.47, 2.51, 2.51, 2.54, 2.55, 2.56, 2.57, 2.57, 2.58], "Si": [2.6, 2.74]}, "next_atom_beyond_those_A": 3.11, "Voronoi_volume_A3": 12.4}, "nearest_atom_to_that_site_now_A": 1.89, "Ca_to_that_A": 3.98, "over_the_lowest_form_eV": {"r²SCAN": 1.0}}, {"form": "E", "Ca": {"height_A": -1.07, "neighbours_A": {"Cu": [2.57, 2.61, 2.65, 2.7, 2.73, 2.74, 2.77, 2.81, 2.81], "Si": [2.71, 2.93, 3.09], "C": [2.79]}, "next_atom_beyond_those_A": 3.35, "Voronoi_volume_A3": 14.5, "from_the_nearest_Cu_site_A": 0.73, "Bader_charge_e": 1.22}, "emptiest_Cu_site_before_it_was_emptied": {"height_A": -1.14, "neighbours_A": {"Si": [2.38], "Cu": [2.47, 2.5, 2.52, 2.52, 2.53, 2.54, 2.54, 2.57, 2.58]}, "next_atom_beyond_those_A": 3.06, "Voronoi_volume_A3": 12.3}, "nearest_atom_to_that_site_now_A": 2.03, "Ca_to_that_A": 4.22, "host_atoms_well_off_their_sites": 1, "over_the_lowest_form_eV": {"r²SCAN": 1.12}}], "lowest_form_over_the_lowest_state_of_Ca_here_eV": {"r²SCAN": 0.25, "PBEsol": 0.39, "RPBE": 0.27}, "main_hops": [{"hop": 1, "between_forms": ["C", "D"], "atoms_that_move_A": [["Cu", 1.94], ["Ca", 1.2]], "Ca_at_the_top": {"height_A": -1.05, "neighbours_A": {"Cu": [2.58, 2.66, 2.7, 2.7, 2.7, 2.71, 2.76, 2.83, 2.95], "Si": [2.7, 2.89], "C": [2.84]}, "next_atom_beyond_those_A": 3.26, "Voronoi_volume_A3": 14.9, "Bader_charge_e": 1.23}, "top": "Its higher end, as no barrier was found between the two.", "top_over_its_two_ends_eV": {"r²SCAN": [0.52, 0.0]}, "top_over_the_lowest_form_eV": {"r²SCAN": 1.0}}, {"hop": 2, "between_forms": ["E", "one that isn't listed"], "atoms_that_move_A": [["Cu", 2.28]], "Cu_at_the_top": {"height_A": -1.1, "neighbours_A": {"Si": [2.41], "Cu": [2.43, 2.43, 2.47, 2.53, 2.64, 2.97, 3.0], "Ca": [2.81]}, "next_atom_beyond_those_A": 3.03, "Voronoi_volume_A3": 14.4, "Bader_charge_e": -0.12}, "top_over_the_lowest_form_eV": {"r²SCAN": 1.14}}, {"hop": 3, "between_forms": ["E", "C"], "atoms_that_move_A": [["Cu", 2.11], ["Cu", 0.96], ["Ca", 0.95], ["Cu", 0.87], ["Cu", 0.82]], "Ca_at_the_top": {"height_A": -1.08, "neighbours_A": {"Cu": [2.59, 2.59, 2.66, 2.68, 2.71, 2.78, 2.84, 2.86, 2.9, 3.25], "Si": [2.71, 2.96, 3.07], "C": [2.77]}, "next_atom_beyond_those_A": 3.7, "Voronoi_volume_A3": 14.8, "Bader_charge_e": 1.23}, "top_over_its_two_ends_eV": {"r²SCAN": [0.06, 0.69]}, "top_over_the_lowest_form_eV": {"r²SCAN": 1.18}}], "lowest_route_along_[-101]": {"highest_hop": 3, "migration_barrier_eV": {"r²SCAN": 1.18, "PBEsol": 1.15, "RPBE": 1.02}}, "lowest_route_along_[1-21]": {"highest_hop": 3, "migration_barrier_eV": {"r²SCAN": 1.18, "PBEsol": 1.15, "RPBE": 1.02}}}, {"defect": "Ca as an interstitial, or on a site beside an interstitial Cu atom", "not_calculated": "The learned potential put this defect's forms, and any routes that it found, over 1 eV above another's."}], "result": {"in the perfect crystal": {"carried_in_r²SCAN_by": "Ca in place of Cu, with one Cu vacancy", "activation_energy_eV": {"r²SCAN": 1.35, "PBEsol": 1.47, "RPBE": 1.16}}, "along [-101]": {"carried_in_r²SCAN_by": "Ca in place of Cu, with one Cu vacancy", "activation_energy_eV": {"r²SCAN": 1.42, "PBEsol": 1.53, "RPBE": 1.29}}, "along [1-21]": {"carried_in_r²SCAN_by": "Ca in place of Cu, with one Cu vacancy", "activation_energy_eV": {"r²SCAN": 1.42, "PBEsol": 1.53, "RPBE": 1.29}}, "easiest_top_over_the_lowest_state_in_the_perfect_crystal_eV": {"r²SCAN": 0.71, "PBEsol": 0.88, "RPBE": 0.55}, "easiest_direction_less_the_perfect_crystal_eV": {"r²SCAN": 0.07, "PBEsol": 0.06, "RPBE": 0.14}, "with_the_segregation_energy_counted": {"about": "That difference plus the segregation energy is the change in the activation energy of the flux of Ca, while it's dilute and in equilibrium with the perfect crystal. A strongly bound one soon fills its sites, and then gains less.", "easiest_direction_less_the_perfect_crystal_eV": {"r²SCAN": -0.64, "PBEsol": -0.6, "RPBE": -0.6}, "agreement": "The methods agree on the sign. In r²SCAN, PBEsol and RPBE that flux has a lower activation energy along the interface. They span 0.04 eV, or 6% of the largest."}, "log10_rates": {"about": "The common logarithm of (kT/h) exp(−E/kT), per second, with that activation energy as E. The prefactor is assumed, and entropies and correlation are left out, so it may be off by a few powers of ten.", "at_100_C": {"easiest direction": {"r²SCAN": -6.3, "PBEsol": -7.8, "RPBE": -4.5, "spread": 3.3}, "perfect crystal": {"r²SCAN": -5.3, "PBEsol": -7.0, "RPBE": -2.8, "spread": 4.2}}, "at_400_C": {"easiest direction": {"r²SCAN": 2.5, "PBEsol": 1.7, "RPBE": 3.5, "spread": 1.8}, "perfect crystal": {"r²SCAN": 3.0, "PBEsol": 2.1, "RPBE": 4.5, "spread": 2.4}}}}, "structures": {"of": "Ca in place of Cu, with one Cu vacancy, at the interface, relaxed in r²SCAN", "cell_A": [[8.8487, 2.1895, 0.0], [-6.3205, 6.5684, 0.0], [0.0, 0.0, 24.6907]], "interface_at_z_A": 12.35, "symbols": "Si Si Si Si Si Si Si Si Si C C C C C C C C C Cu Cu Cu Cu Cu Cu Cu Cu Cu Cu Cu Cu Cu Si Si Si Si Si Si Si Si Si C C C C C C C C C Si Si Si Si Si Si Si Si Si C C C C C C C C C Si Si Si Si Si Si Si Si Si C C C C C C C C C Cu Cu Cu Cu Cu Cu Cu Cu Cu Cu Cu Cu Cu Cu Cu Cu Cu Cu Cu Cu Cu Cu Cu Cu Cu Cu Cu Cu Cu Cu Cu Cu Cu Cu Cu Cu Cu Cu Cu Cu Cu Cu Cu Cu Cu Cu Cu Cu Cu Cu Cu Cu Cu Cu Cu Cu Cu Cu Cu Cu Cu Cu Cu Cu Cu Cu Cu Cu Cu Cu Cu Cu Cu Cu Cu Cu Ca", "lowest_form_A": [[-2.1, 2.19, 21.06], [-6.31, 6.56, 21.04], [0.85, 2.91, 21.06], [-4.21, 4.38, 21.06], [-3.35, 7.3, 21.06], [3.8, 3.65, 21.06], [-1.25, 5.11, 21.08], [5.92, 1.46, 21.06], [1.69, 5.83, 21.06], [-0.83, 3.4, 21.69], [1.28, 1.2, 21.67], [2.11, 4.13, 21.62], [-2.94, 5.59, 21.69], [4.23, 1.94, 21.62], [5.06, 4.87, 21.62], [0.01, 6.33, 21.69], [7.19, 2.69, 21.67], [2.94, 7.06, 21.67], [5.03, 4.46, 23.58], [3.69, 6.58, 23.55], [-6.31, 6.56, 23.5], [-1.25, 2.24, 23.5], [-2.57, 4.43, 23.49], [-3.74, 6.54, 23.5], [1.32, 2.08, 23.55], [-0.01, 4.31, 23.49], [-1.18, 6.58, 23.49], [3.9, 2.17, 23.58], [2.48, 4.3, 23.58], [1.23, 6.54, 23.5], [6.4, 2.28, 23.55], [2.94, 0.72, 13.41], [-1.26, 5.1, 13.44], [-0.45, 7.98, 13.49], [0.85, 2.93, 13.44], [1.68, 5.84, 13.45], [-6.31, 6.55, 13.46], [3.79, 3.66, 13.46], [-4.19, 4.4, 13.49], [6.78, 4.34, 13.52], [4.19, 1.95, 14.07], [-0.0, 6.3, 14.14], [7.16, 2.64, 14.13], [2.11, 4.14, 14.12], [2.96, 7.04, 14.12], [1.26, 1.22, 14.1], [5.08, 4.86, 14.13], [-2.94, 5.61, 14.12], [-0.83, 3.4, 14.12], [-2.94, 5.6, 16.01], [-0.84, 3.4, 16.02], [0.0, 6.31, 16.02], [1.27, 1.21, 15.99], [2.11, 4.13, 16.01], [2.96, 7.05, 16.01], [4.21, 1.94, 15.99], [5.07, 4.86, 16.03], [7.17, 2.66, 16.02], [-1.68, 6.81, 16.64], [0.43, 4.61, 16.65], [1.27, 7.52, 16.64], [2.53, 2.43, 16.63], [3.38, 5.35, 16.64], [-4.63, 6.08, 16.63], [5.48, 3.15, 16.63], [-2.52, 3.89, 16.64], [-0.42, 1.69, 16.63], [-2.52, 3.89, 18.54], [-0.42, 1.7, 18.52], [0.43, 4.61, 18.54], [-4.63, 6.08, 18.52], [2.54, 2.42, 18.53], [3.38, 5.35, 18.54], [-1.68, 6.81, 18.54], [5.48, 3.16, 18.53], [1.27, 7.53, 18.53], [-1.26, 5.11, 19.17], [0.85, 2.9, 19.16], [1.69, 5.84, 19.16], [-3.36, 7.29, 19.15], [3.8, 3.64, 19.14], [-4.21, 4.38, 19.16], [-0.41, 8.02, 19.16], [-2.1, 2.19, 19.15], [-6.31, 6.56, 19.14], [6.32, 3.67, 0.91], [5.06, 5.87, 0.9], [-5.04, 5.86, 0.89], [-0.0, 1.46, 0.9], [-1.27, 3.65, 0.87], [-2.5, 5.86, 0.86], [2.56, 1.46, 0.9], [1.26, 3.62, 0.9], [0.02, 5.82, 0.87], [5.11, 1.46, 0.9], [3.81, 3.65, 0.92], [2.54, 5.82, 0.91], [1.3, 8.02, 0.9], [7.61, 2.93, 2.97], [-2.51, 2.93, 2.96], [-3.76, 5.13, 2.94], [1.28, 0.74, 2.95], [0.0, 2.92, 2.95], [-1.25, 5.12, 2.93], [-2.49, 7.31, 2.94], [2.55, 2.92, 2.96], [1.28, 5.11, 2.96], [0.04, 7.3, 2.95], [5.09, 2.92, 2.98], [3.82, 5.11, 2.97], [2.56, 7.3, 2.96], [-2.5, 4.38, 4.99], [-3.75, 6.59, 4.98], [1.28, 2.2, 5.0], [0.01, 4.4, 5.0], [-1.22, 6.59, 4.99], [3.84, 2.21, 5.01], [2.56, 4.38, 5.01], [1.3, 6.58, 5.02], [6.36, 2.21, 5.04], [5.09, 4.38, 5.05], [3.83, 6.57, 5.01], [-6.28, 6.58, 5.01], [-1.25, 2.2, 5.04], [-1.25, 3.66, 7.1], [-2.47, 5.82, 6.99], [2.58, 1.49, 7.02], [1.26, 3.68, 7.03], [0.04, 5.86, 7.07], [5.12, 1.5, 7.09], [3.84, 3.66, 7.13], [2.57, 5.85, 7.06], [1.32, 8.06, 7.08], [6.34, 3.66, 7.17], [5.09, 5.83, 7.1], [-5.0, 5.86, 7.03], [0.03, 1.48, 7.07], [-0.02, 2.93, 9.15], [-1.15, 5.14, 9.16], [-2.45, 7.18, 8.96], [2.43, 2.95, 9.02], [1.34, 5.1, 9.14], [0.15, 7.29, 9.13], [3.81, 5.19, 9.16], [2.63, 7.36, 9.09], [7.66, 2.94, 9.17], [-2.52, 2.98, 9.21], [-3.72, 5.14, 9.1], [1.38, 0.78, 9.06], [1.39, 2.32, 11.17], [0.16, 4.41, 11.29], [-0.98, 6.68, 11.28], [2.73, 4.42, 11.33], [1.54, 6.52, 11.16], [6.9, 2.11, 11.56], [5.21, 4.82, 11.79], [4.02, 6.76, 11.17], [-6.0, 6.68, 11.12], [-1.24, 2.25, 11.21], [-2.32, 4.62, 11.24], [-3.51, 6.84, 11.11], [4.78, 2.74, 10.19]], "top_of_the_easiest_route_A": [[-2.1, 2.19, 21.06], [-6.31, 6.56, 21.04], [0.85, 2.91, 21.06], [-4.21, 4.38, 21.06], [-3.35, 7.3, 21.06], [3.8, 3.65, 21.06], [-1.25, 5.11, 21.08], [5.92, 1.46, 21.06], [1.69, 5.83, 21.06], [-0.83, 3.4, 21.69], [1.28, 1.2, 21.67], [2.11, 4.13, 21.62], [-2.94, 5.59, 21.69], [4.23, 1.94, 21.62], [5.06, 4.87, 21.62], [0.01, 6.33, 21.69], [7.19, 2.69, 21.67], [2.94, 7.06, 21.67], [5.03, 4.46, 23.58], [3.69, 6.58, 23.55], [-6.31, 6.56, 23.5], [-1.25, 2.24, 23.5], [-2.57, 4.43, 23.49], [-3.74, 6.54, 23.5], [1.32, 2.08, 23.55], [-0.01, 4.31, 23.49], [-1.18, 6.58, 23.49], [3.9, 2.17, 23.58], [2.48, 4.3, 23.58], [1.23, 6.54, 23.5], [6.4, 2.28, 23.55], [3.02, 0.75, 13.44], [-1.23, 5.13, 13.41], [-0.35, 8.09, 13.44], [0.91, 3.0, 13.44], [1.9, 5.79, 13.6], [-6.25, 6.57, 13.42], [3.87, 3.62, 13.5], [-4.11, 4.39, 13.46], [6.82, 4.4, 13.45], [4.29, 1.93, 14.15], [0.13, 6.33, 14.0], [7.24, 2.7, 14.12], [2.21, 4.1, 14.22], [3.07, 7.09, 14.15], [1.32, 1.26, 14.06], [5.13, 4.86, 14.12], [-2.88, 5.63, 14.14], [-0.79, 3.45, 14.11], [-2.89, 5.61, 16.02], [-0.79, 3.42, 16.01], [0.08, 6.33, 15.97], [1.31, 1.24, 15.98], [2.18, 4.12, 16.08], [3.03, 7.07, 16.03], [4.27, 1.94, 16.02], [5.11, 4.87, 16.02], [7.22, 2.69, 16.0], [-1.61, 6.81, 16.63], [0.48, 4.63, 16.64], [1.32, 7.55, 16.62], [2.58, 2.42, 16.66], [3.43, 5.36, 16.66], [-4.58, 6.11, 16.64], [5.54, 3.17, 16.64], [-2.48, 3.9, 16.64], [-0.37, 1.72, 16.62], [-2.5, 3.9, 18.54], [-0.38, 1.71, 18.52], [0.45, 4.63, 18.54], [-4.6, 6.09, 18.53], [2.57, 2.42, 18.54], [3.41, 5.36, 18.55], [-1.64, 6.81, 18.53], [5.52, 3.17, 18.53], [1.3, 7.54, 18.52], [-1.23, 5.11, 19.17], [0.87, 2.92, 19.16], [1.71, 5.85, 19.15], [-3.33, 7.29, 19.16], [3.83, 3.65, 19.15], [-4.18, 4.39, 19.16], [-0.38, 8.03, 19.16], [-2.07, 2.19, 19.15], [-6.29, 6.57, 19.14], [6.24, 3.64, 0.91], [4.97, 5.84, 0.9], [-5.12, 5.83, 0.9], [-0.08, 1.42, 0.89], [-1.36, 3.62, 0.87], [-2.58, 5.83, 0.88], [2.48, 1.43, 0.91], [1.18, 3.59, 0.88], [-0.06, 5.79, 0.87], [5.02, 1.43, 0.9], [3.72, 3.62, 0.92], [2.45, 5.8, 0.9], [1.21, 7.99, 0.9], [7.45, 2.87, 2.96], [-2.67, 2.88, 2.96], [-3.93, 5.08, 2.97], [1.13, 0.68, 2.96], [-0.15, 2.86, 2.94], [-1.4, 5.06, 2.94], [-2.66, 7.25, 2.95], [2.38, 2.87, 2.95], [1.12, 5.05, 2.94], [-0.13, 7.24, 2.95], [4.92, 2.87, 2.97], [3.65, 5.07, 2.96], [2.39, 7.24, 2.95], [-2.74, 4.31, 5.04], [-3.98, 6.5, 5.04], [1.06, 2.1, 5.0], [-0.22, 4.29, 5.0], [-1.47, 6.49, 5.01], [3.57, 2.13, 5.0], [2.31, 4.3, 5.01], [1.06, 6.48, 4.99], [6.12, 2.11, 5.0], [4.84, 4.32, 5.02], [3.59, 6.5, 5.02], [-6.52, 6.48, 5.01], [-1.48, 2.12, 5.01], [-1.56, 3.54, 7.09], [-2.78, 5.74, 7.14], [2.25, 1.37, 7.1], [0.98, 3.5, 7.04], [-0.28, 5.72, 7.04], [4.74, 1.39, 7.02], [3.48, 3.57, 7.09], [2.25, 5.74, 7.06], [0.99, 7.91, 7.03], [6.02, 3.55, 7.06], [4.76, 5.75, 7.11], [-5.3, 5.74, 7.07], [-0.29, 1.33, 7.04], [-0.37, 2.72, 9.09], [-1.53, 4.95, 9.25], [-2.88, 7.2, 9.18], [2.14, 2.8, 9.24], [0.94, 4.9, 9.02], [-0.41, 7.2, 8.98], [4.66, 2.83, 9.11], [3.41, 5.02, 9.21], [2.22, 7.19, 9.09], [7.21, 2.75, 9.08], [-2.9, 2.8, 9.13], [-4.1, 5.0, 9.21], [0.92, 0.62, 9.1], [-0.05, 3.62, 11.28], [-1.97, 6.4, 11.31], [3.35, 2.04, 11.29], [2.27, 4.19, 11.57], [5.8, 2.08, 11.14], [4.63, 4.25, 11.25], [3.51, 6.48, 11.32], [-6.69, 6.53, 11.11], [-1.76, 1.95, 11.12], [-2.81, 4.15, 11.3], [-4.32, 6.54, 11.26], [0.62, 6.32, 11.27]]}, "notes_on_the_results": {"doubts": ["For Ca in place of Cu, with one Cu vacancy, at the interface: at its highest point in either direction the two sides have sheared by 0.4 Å, which one defect couldn't do to a wide interface, so that barrier may depend on the cell's width."]}, "run_times": ["search for forms and paths on the learned potential PET-MAD, 14 runs (107 to 163 atoms): 2 to 3,245 s each on 8 vCPUs (AMD EPYC, Intel Xeon).", "search for forms and paths on the learned potential PET-MAD, 2 runs (162 to 164 atoms): 2,583 to 4,267 s each on 16 vCPUs (Intel Xeon).", "force constants on the learned potential PET-MAD, from which DFT's optimiser starts, 13 runs (162 to 163 atoms): 55 to 296 s each on 8 vCPUs (AMD EPYC, Intel Xeon).", "r²SCAN relaxations of forms, paths and saddles in the DFT code, 15 runs (162 to 163 atoms): 16 to 114 s each on one H100.", "r²SCAN single point, with a search for lower electronic states, in the DFT code, 13 runs (107 to 163 atoms): 34 to 50 s each on one H100.", "PBEsol stresses of the perfect crystal, for its lattice, in the DFT code (1 atoms): 4 s on 16 vCPUs (AMD EPYC).", "PBEsol single point, with a search for lower electronic states, in the DFT code, 5 runs (162 to 163 atoms): 24 to 33 s each on one H100.", "RPBE stresses of the perfect crystal, for its lattice, in the DFT code (1 atoms): 5 s on 16 vCPUs (AMD EPYC).", "RPBE single point, with a search for lower electronic states, in the DFT code, 5 runs (162 to 163 atoms): 25 to 40 s each on one H100.", "r²SCAN single point, with a search for lower electronic states, in the DFT code (163 atoms): 45 s on one H200.", "PBEsol single point, with a search for lower electronic states, in the DFT code (163 atoms): 28 s on one H200.", "RPBE single point, with a search for lower electronic states, in the DFT code (163 atoms): 33 s on one H200.", "r²SCAN relaxations of forms, paths and saddles in the DFT code, 4 runs (107 to 108 atoms): 221 to 514 s each on 8 vCPUs (AMD EPYC 9755).", "PBEsol single point, with a search for lower electronic states, in the DFT code, 4 runs (107 to 108 atoms): 364 to 807 s each on 8 vCPUs (AMD EPYC, AMD EPYC 9755).", "RPBE single point, with a search for lower electronic states, in the DFT code, 4 runs (107 to 108 atoms): 389 to 833 s each on 8 vCPUs (AMD EPYC, AMD EPYC 9755).", "r²SCAN single point, with a search for lower electronic states, in the DFT code (108 atoms): 371 s on 16 vCPUs (AMD EPYC)."]}